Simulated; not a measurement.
{"material": "P4/mmm TiAlN₂(001) [rock salt (100)] on I4₁/amd YSi₂(001)", "family": "joints between two conductors", "design": {"substrate": "YSi2", "film": "TiAlN2", "fit": 1}, "method": "One abrupt interface between two stoichiometric slabs in vacuum, at 0 K, with the film strained to the substrate. Indices are on the axes of each space group's standard setting. Each crystal was relaxed beforehand in r²SCAN+rVV10 in VASP. The learned potential PET-MAD ranked its faces and endings, and with D3 chose the arrangement, and but for magnetic metals and some other magnets set the film's thinning and inner displacements and each slab's far face, which DFT holds as they are. r²SCAN+rVV10 in our DFT code (PAW, 480 eV, dipole correction) relaxed up to 6 Å on each side of the interface, and the same atoms of each slab alone, for up to three pairs of endings. The values are those of the pair with the highest work of separation less the cost of its two cuts, which is the potential's less what the bare slabs gain in DFT.", "check_against_measurements": {"summary": "The works were compared with published values for 30 pairs. The 6 pairs of solid elements, whose values rest on estimated surface energies, were 0.27 J/m² off (root mean square), but the 24 of a metal on a carbide, nitride or boride, mostly measured as liquid drops and then raised by 28% (the median by which the solid metals' calculated surface energies exceed their liquids' measured surface tensions), were 1.3 J/m² too high on average, and their differences hardly beat predicting none (1.15 against 1.26 J/m²). The work functions of 41 faces, nearly all of elements, were 0.31 eV off, and 0.11 eV too low on average. Works between other compounds, and the distance, are unchecked. About a fifth of the library was added after this comparison: most of its magnets, ordered alloys and semimetals, every crystal of over 24 atoms, and those with Pr, Nd or a noble gas.", "properties": {"work of separation": {"bar": "missed, with an error in a change of 1.18 J/m², against a bar of 0.45 and 1.44 for predicting no change", "least_change_taken_as_resolved": "1.45 J/m²"}, "contact potential": {"bar": "missed, with an error in a change of 0.41 eV, against a bar of 0.30 and 0.82 for predicting no change", "least_change_taken_as_resolved": "0.45 eV"}}}, "warnings": ["TiAlN₂ is a small ordered cell, which stands for a crystal whose mixed atoms are usually disordered.", "Nothing tests whether the two crystals would react, or whether this interface could be grown. Other faces, endings or oxygen contents can give very different values."], "caution": "Some of these results are doubtful; see the notes after them.", "substrate": {"formula": "YSi2", "space_group": "I4_1/amd", "lattice_lengths_A": [3.953, 3.953, 14.593], "face": "(001)", "cells_in_the_ending": 1, "outer_planes_before_relaxing": "Si, Y at 1.2 Å, Si at 2.4 Å", "bare_work_function_eV": 4.53}, "film": {"formula": "TiAlN2", "space_group": "P4/mmm", "lattice_lengths_A": [2.923, 2.923, 4.207], "face": "(001)", "cells_in_the_ending": 1, "outer_planes_before_relaxing": "TiN, AlN at 2.1 Å", "note": "The lattice lengths are the unstrained crystal's, and the bare levels the strained film's.", "bare_work_function_eV": 1.67}, "fit": "9 cells of TiAlN₂(001) on 5 of YSi₂(001), with [010] along [2-10], in 78.1 Å² and 168 atoms; the film is strained by +0.8% and +0.8% in the plane and −0.3% along its normal", "values": {"work_of_separation_J_per_m2": 1.9, "shortest_distance_across_A": 1.96, "contact_potential_eV": -2.86}, "standard_errors": {}, "definitions": {"work_of_separation_J_per_m2": "The energy to part the interface into two relaxed slabs, with the film still strained.", "shortest_distance_across_A": "The shortest distance between an atom of the substrate and one of the film.", "contact_potential_eV": "The film's work function less the substrate's, on the bare faces that join."}, "search": ["the learned potential PET-MAD, with D3's dispersion, relaxed 32 placings of 2 pairs of endings, and has a work of separation of 1.84 J/m² for this one", "YSi₂ ends, before relaxing and in one cell of its face, in Si, Y at 1.2 Å, Si at 2.4 Å", "TiAlN₂ ends, before relaxing and in one cell of its face, in TiN, AlN at 2.1 Å", "TiAlN₂'s indices are on its ordered cell's axes, and its (001) is the (100) face of its parent rock salt"], "other_endings": ["in the same DFT with TiAlN₂ ending in AlN, TiN at 2.1 Å, which ranks 0.78 J/m² behind: contact potential −1.90 eV and work of separation 1.14 J/m² (its joined cell's furthest atom, of Y, moved 0.64 Å)"], "bonding": "shortest distance across 1.96 Å (N–Si, the film's atom first); contacts within 1.17 times their covalent radii and 0.7 Å of both atoms' shortest: N–Si 5.1 per nm² at 1.96–1.98 Å, Ti–Si 11.5 per nm² at 2.50–2.65 Å, N–Y 1.3 per nm² at 2.94 Å", "structure": {"cell_A": [[3.953, 7.905, 0.0], [-7.905, 3.953, 0.0], [0.0, 0.0, 40.32]], "symbols": "Si Y Si Si Y Si Si Y Si Si Y Si Si Y Si Si Y Si Si Y Si Si Y Si Si Y Si Si Y Si Si Y Si Si Y Si Si Y Si Si Y Si Si Y Si Si Y Si Si Y Si Si Y Si Si Y Si Si Y Si Al N Ti N Al N Ti N Al N Ti N Al N Ti N Al N Ti N Al N Ti N Al N Ti N Al N Ti N Al N Ti N Al N Ti N Al N Ti N Al N Ti N Al N Ti N Al N Ti N Al N Ti N Al N Ti N Al N Ti N Al N Ti N Al N Ti N Al N Ti N Al N Ti N Al N Ti N Al N Ti N Al N Ti N Al N Ti N Al N Ti N Al N Ti N", "substrate_atoms": 60, "positions_from_the_learned_potential_A": [[-1.97, 3.95, 7.34], [-3.95, 5.93, 8.43], [-1.97, 3.95, 9.63], [-1.97, 5.93, 10.88], [-3.95, 3.95, 12.07], [-1.98, 5.93, 13.18], [-3.95, 5.93, 14.44], [-1.96, 3.94, 15.55], [-3.92, 5.78, 16.74], [-3.85, 3.87, 18.18], [-2.0, 6.01, 18.98], [0.51, 7.39, 20.76], [-1.97, 7.9, 7.34], [-3.95, 9.88, 8.43], [-1.97, 7.9, 9.63], [-1.97, 9.88, 10.88], [-3.95, 7.9, 12.07], [-1.98, 9.88, 13.18], [-3.95, 9.88, 14.44], [-1.95, 7.91, 15.55], [-3.97, 10.02, 16.73], [-3.94, 7.9, 17.74], [-2.04, 9.87, 18.93], [-4.41, 3.49, 20.75], [-5.93, 3.95, 7.34], [0.0, 1.97, 8.43], [-5.93, 3.95, 9.63], [-5.93, 5.93, 10.88], [-3.95, 11.86, 12.07], [-5.93, 5.93, 13.18], [0.0, 1.98, 14.44], [-5.93, 3.95, 15.6], [-0.08, 1.98, 16.8], [-0.08, 0.07, 18.18], [-5.86, 5.95, 18.91], [-3.98, 7.92, 19.98], [-5.93, 7.9, 7.34], [0.0, 5.93, 8.43], [-5.93, 7.9, 9.63], [1.98, 5.93, 10.88], [-0.0, 3.95, 12.07], [1.98, 5.93, 13.18], [0.0, 5.93, 14.44], [1.94, 3.95, 15.56], [-0.01, 5.93, 16.79], [-0.08, 3.93, 18.12], [2.0, 5.85, 18.92], [-7.35, 4.37, 20.75], [1.98, 7.9, 7.34], [0.0, 9.88, 8.43], [1.98, 7.9, 9.63], [-1.97, 1.97, 10.88], [-0.0, 7.9, 12.07], [-1.98, 1.98, 13.18], [-3.95, 1.98, 14.44], [1.96, 7.91, 15.56], [-3.88, 1.97, 16.8], [0.07, 7.93, 18.13], [-1.94, 1.96, 19.87], [-0.4, 4.43, 20.74], [-4.55, 9.86, 32.89], [-2.58, 10.52, 32.98], [-2.57, 10.52, 30.84], [-4.55, 9.86, 30.83], [-4.55, 9.86, 28.76], [-2.57, 10.52, 28.76], [-2.57, 10.52, 26.69], [-4.55, 9.86, 26.71], [-4.56, 9.88, 24.63], [-2.58, 10.53, 24.65], [-2.62, 10.45, 22.5], [-4.56, 9.85, 22.7], [-7.18, 4.59, 32.89], [-5.21, 5.25, 32.98], [-5.21, 5.25, 30.84], [-7.18, 4.59, 30.83], [-7.18, 4.59, 28.76], [-5.21, 5.25, 28.76], [-5.21, 5.25, 26.69], [-7.18, 4.59, 26.71], [-7.19, 4.59, 24.62], [-5.21, 5.24, 24.64], [-5.16, 5.32, 22.5], [-7.16, 4.58, 22.68], [-5.86, 7.23, 32.89], [-3.89, 7.89, 32.98], [-3.89, 7.88, 30.84], [-5.86, 7.22, 30.83], [-5.86, 7.22, 28.76], [-3.89, 7.88, 28.76], [-3.89, 7.88, 26.68], [-5.87, 7.22, 26.71], [-5.88, 7.21, 24.63], [-3.89, 7.88, 24.66], [-3.88, 7.88, 22.59], [-5.85, 7.21, 22.69], [-1.91, 8.55, 32.89], [0.06, 9.2, 32.98], [0.06, 9.2, 30.84], [-1.91, 8.54, 30.83], [-1.91, 8.54, 28.76], [0.06, 9.2, 28.76], [0.07, 9.21, 26.68], [-1.91, 8.55, 26.71], [-1.9, 8.56, 24.64], [0.07, 9.21, 24.63], [0.02, 9.24, 22.44], [-1.93, 8.56, 22.7], [-4.55, 3.27, 32.89], [-2.58, 3.93, 32.98], [-2.57, 3.93, 30.84], [-4.55, 3.27, 30.83], [-4.55, 3.27, 28.76], [-2.57, 3.93, 28.76], [-2.57, 3.92, 26.68], [-4.55, 3.27, 26.71], [-4.54, 3.28, 24.62], [-2.56, 3.92, 24.63], [-2.54, 3.97, 22.42], [-4.57, 3.29, 22.68], [-3.23, 5.91, 32.89], [-1.26, 6.57, 32.98], [-1.25, 6.57, 30.84], [-3.23, 5.91, 30.83], [-3.23, 5.91, 28.76], [-1.25, 6.57, 28.76], [-1.25, 6.57, 26.69], [-3.23, 5.9, 26.71], [-3.22, 5.89, 24.63], [-1.25, 6.57, 24.65], [-1.32, 6.61, 22.52], [-3.22, 5.93, 22.69], [0.72, 7.23, 32.89], [2.69, 7.89, 32.98], [2.7, 7.88, 30.84], [0.72, 7.22, 30.83], [0.72, 7.22, 28.76], [2.7, 7.88, 28.76], [2.7, 7.89, 26.68], [0.72, 7.23, 26.71], [0.72, 7.23, 24.62], [2.69, 7.9, 24.63], [2.66, 7.85, 22.43], [0.71, 7.2, 22.69], [-1.91, 1.96, 32.89], [0.06, 2.62, 32.98], [0.06, 2.61, 30.84], [-1.91, 1.95, 30.83], [-1.91, 1.95, 28.76], [0.06, 2.61, 28.76], [0.06, 2.61, 26.68], [-1.91, 1.96, 26.72], [-1.91, 1.96, 24.56], [0.05, 2.61, 24.63], [0.09, 2.58, 22.42], [-1.92, 1.96, 22.59], [-0.59, 4.59, 32.89], [1.38, 5.25, 32.98], [1.38, 5.25, 30.84], [-0.59, 4.59, 30.83], [-0.59, 4.59, 28.76], [1.38, 5.25, 28.76], [1.38, 5.25, 26.69], [-0.59, 4.59, 26.71], [-0.59, 4.58, 24.62], [1.37, 5.25, 24.64], [1.45, 5.2, 22.49], [-0.58, 4.62, 22.68]], "relaxed_positions_A": [[-1.97, 3.95, 7.34], [-3.95, 5.93, 8.43], [-1.97, 3.95, 9.63], [-1.97, 5.93, 10.88], [-3.95, 3.95, 12.07], [-1.98, 5.93, 13.18], [-3.95, 5.93, 14.44], [-1.97, 3.94, 15.59], [-3.94, 5.79, 16.75], [-3.92, 3.89, 18.19], [-2.01, 6.01, 18.96], [0.55, 7.37, 20.77], [-1.97, 7.9, 7.34], [-3.95, 9.88, 8.43], [-1.97, 7.9, 9.63], [-1.97, 9.88, 10.88], [-3.95, 7.9, 12.07], [-1.98, 9.88, 13.18], [-3.95, 9.88, 14.44], [-1.95, 7.92, 15.55], [-3.96, 10.02, 16.74], [-3.94, 7.91, 17.74], [-2.04, 9.87, 18.92], [-4.41, 3.42, 20.77], [-5.93, 3.95, 7.34], [0.0, 1.97, 8.43], [-5.93, 3.95, 9.63], [-5.93, 5.93, 10.88], [-3.95, 11.86, 12.07], [-5.93, 5.93, 13.18], [0.0, 1.98, 14.44], [-5.93, 3.96, 15.6], [-0.08, 1.98, 16.81], [-0.03, 0.07, 18.17], [-5.88, 5.98, 18.91], [-3.99, 7.95, 20.01], [-5.93, 7.9, 7.34], [0.0, 5.93, 8.43], [-5.93, 7.9, 9.63], [1.98, 5.93, 10.88], [0.0, 3.95, 12.07], [1.98, 5.93, 13.18], [0.0, 5.93, 14.44], [1.95, 3.94, 15.55], [-0.02, 5.94, 16.79], [-0.07, 3.94, 18.11], [1.99, 5.85, 18.88], [-7.33, 4.42, 20.75], [1.98, 7.9, 7.34], [0.0, 9.88, 8.43], [1.98, 7.9, 9.63], [-1.97, 1.97, 10.88], [0.0, 7.9, 12.07], [-1.98, 1.98, 13.18], [-3.95, 1.98, 14.44], [1.96, 7.92, 15.59], [-3.88, 1.97, 16.83], [0.04, 7.92, 18.14], [-1.95, 1.95, 19.66], [-0.44, 4.43, 20.74], [-4.54, 9.85, 32.94], [-2.57, 10.51, 33.03], [-2.56, 10.51, 30.88], [-4.54, 9.85, 30.88], [-4.54, 9.85, 28.81], [-2.56, 10.51, 28.81], [-2.59, 10.47, 26.74], [-4.55, 9.87, 26.75], [-4.55, 9.87, 24.63], [-2.57, 10.51, 24.66], [-2.61, 10.46, 22.44], [-4.54, 9.84, 22.69], [-7.17, 4.58, 32.94], [-5.2, 5.24, 33.03], [-5.2, 5.24, 30.88], [-7.18, 4.58, 30.88], [-7.17, 4.58, 28.81], [-5.2, 5.24, 28.81], [-5.18, 5.28, 26.74], [-7.16, 4.57, 26.75], [-7.18, 4.58, 24.64], [-5.19, 5.24, 24.66], [-5.16, 5.29, 22.44], [-7.16, 4.57, 22.72], [-5.86, 7.22, 32.94], [-3.89, 7.88, 33.03], [-3.88, 7.87, 30.88], [-5.86, 7.22, 30.88], [-5.86, 7.22, 28.81], [-3.88, 7.87, 28.81], [-3.88, 7.87, 26.72], [-5.88, 7.21, 26.75], [-5.88, 7.2, 24.63], [-3.88, 7.87, 24.68], [-3.87, 7.87, 22.51], [-5.85, 7.21, 22.69], [-1.9, 8.54, 32.94], [0.07, 9.19, 33.03], [0.07, 9.19, 30.88], [-1.9, 8.53, 30.88], [-1.9, 8.53, 28.81], [0.07, 9.19, 28.81], [0.11, 9.21, 26.73], [-1.88, 8.54, 26.74], [-1.89, 8.55, 24.64], [0.08, 9.2, 24.65], [0.04, 9.23, 22.39], [-1.91, 8.53, 22.7], [-4.54, 3.26, 32.94], [-2.57, 3.92, 33.03], [-2.56, 3.92, 30.88], [-4.54, 3.26, 30.88], [-4.54, 3.26, 28.81], [-2.56, 3.92, 28.81], [-2.55, 3.88, 26.73], [-4.56, 3.27, 26.75], [-4.54, 3.27, 24.65], [-2.55, 3.91, 24.65], [-2.54, 3.95, 22.38], [-4.55, 3.27, 22.73], [-3.22, 5.9, 32.94], [-1.25, 6.56, 33.03], [-1.25, 6.56, 30.88], [-3.22, 5.9, 30.88], [-3.22, 5.9, 28.81], [-1.25, 6.56, 28.81], [-1.29, 6.58, 26.73], [-3.21, 5.88, 26.75], [-3.22, 5.88, 24.63], [-1.25, 6.56, 24.66], [-1.3, 6.6, 22.48], [-3.22, 5.91, 22.68], [0.73, 7.22, 32.94], [2.7, 7.88, 33.03], [2.71, 7.87, 30.88], [0.73, 7.22, 30.88], [0.73, 7.22, 28.81], [2.71, 7.87, 28.81], [2.69, 7.91, 26.73], [0.72, 7.2, 26.75], [0.73, 7.22, 24.64], [2.7, 7.89, 24.65], [2.68, 7.84, 22.39], [0.72, 7.2, 22.71], [-1.9, 1.95, 32.94], [0.07, 2.61, 33.03], [0.07, 2.6, 30.88], [-1.9, 1.94, 30.88], [-1.9, 1.94, 28.81], [0.07, 2.6, 28.81], [0.03, 2.59, 26.73], [-1.9, 1.95, 26.75], [-1.9, 1.95, 24.55], [0.06, 2.6, 24.65], [0.1, 2.57, 22.37], [-1.91, 1.95, 22.6], [-0.59, 4.58, 32.94], [1.38, 5.24, 33.03], [1.39, 5.24, 30.88], [-0.59, 4.58, 30.88], [-0.59, 4.58, 28.81], [1.39, 5.24, 28.81], [1.43, 5.22, 26.73], [-0.58, 4.6, 26.75], [-0.58, 4.57, 24.64], [1.39, 5.24, 24.65], [1.46, 5.19, 22.43], [-0.57, 4.59, 22.7]], "largest_force_eV_per_A": 0.041}, "notes_on_the_results": {"known_limit": "Under TiAlN₂(001), the ordered cell's planes have unlike shares of its two mixed elements, where a random alloy's are alike. So the bare levels and the values there belong to that ordering and ending, and needn't be the alloy's."}, "run_times": ["structure search with the learned potential PET-MAD and D3 (168 atoms): 299 s on 16 vCPUs (AMD EPYC).", "r²SCAN+rVV10 relaxation of a slab in our DFT code, 5 runs (60 to 168 atoms): 41 to 274 s each on 16 vCPUs (AMD EPYC, Intel Xeon).", "r²SCAN+rVV10 single point of a slab in our DFT code, 5 runs (60 to 168 atoms): 77 to 679 s each on 16 vCPUs (AMD EPYC, Intel Xeon)."]}